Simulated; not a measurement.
{"formula": "Ag2Mn3Br8", "space_group": "R-3m", "property": "orbital make-up of the electronic states", "method": {"name": "r²SCAN+U+rVV10 (U = 1.7 eV on Mn), with Löwdin's projections of the states", "program": "our DFT code", "known_error": "In our tests on eleven compounds of Cr to Ni, VASP's U, which acts on other orbitals than our DFT code's, gave the d states 1 to 9 points more of the valence edge, in one made the lowest empty state another band's, and moved the d states' centre up by up to 0.4 eV and the anion's p down by up to 0.6 in the five where those were compared, while another choice of orbitals often changes a share by 10 to 60% of itself."}, "notes": ["Our DFT code projects the states on free atoms' orbitals, made orthogonal by Löwdin's method, and our own script averages over energy, so counts and shares are approximate.", "A shell's centre is the mean energy of the middle 80% of its filled states, over all its element's atoms, and its marks are the means around their 10% and 90% points. Its count includes its share of the bonds, so a formally empty shell has one too.", "Energies are from the valence-band top, and states are counted down to −12 eV, or −17 for Br 4p. A shell may have gaps between its marks, so its centre is a mean and needn't be a level. Weight in a distant band can pull a mark far out, and the centre too.", "The U lowers the filled states of the shell that it acts on and raises the empty ones, so these figures depend on its size.", "The shares of the highest filled and the lowest empty state are means over any states that are degenerate with them. Those within 0.3 eV can differ, since a flatter band nearby can outweigh that state.", "These states are calculated without spin–orbit coupling, which would split Br 4p.", "The remaining notes are on the crystal's structure and ground state.", "In our tests on five chlorides and bromides, the gap in r²SCAN with a U was up to 1.5 eV too narrow.", "r²SCAN+U+rVV10 can choose the wrong magnetic order, or give one to a crystal that really has none."], "caution": "Some of these results are doubtful; see the notes after them.", "structure": {"cell": {"a": 7.713, "c": 20.293}, "sites": [["Ag", "6c", 0, 0, 0.3362], ["Mn", "9d", 0.5, 0, 0.5], ["Br", "6c", 0, 0, 0.0919], ["Br", "18h", 0.1632, 0.8368, 0.2426]], "relaxed_in": "r²SCAN+U+rVV10 (U = 1.7 eV on Mn)", "starting_structure": "a calculated one, made by putting other elements into a structure from the Materials Project or the Crystallography Open Database and relaxing it with the learned potential PET-OMat"}, "values": {"filled_shells": {"Ag 4d": {"electrons_per_atom": 9.9, "centre_eV": -2.04, "lower_mark_eV": -3.2, "upper_mark_eV": -0.7}, "Mn 3d": {"electrons_per_atom": 5.2, "centre_eV": -3.52, "lower_mark_eV": -4.5, "upper_mark_eV": -1.5}, "Br 4p": {"electrons_per_atom": 5.6, "centre_eV": -2.49, "lower_mark_eV": -4.3, "upper_mark_eV": -0.6}}, "shares_within_0.3_eV_of_the_valence_band_top_percent": {"Br 4p": 66, "Ag 4d": 25, "Mn 3d": 8, "the rest": 1}, "shares_within_0.3_eV_of_the_conduction_band_bottom_percent": {"Mn 3d": 10, "Br 4p": 7, "the rest": 83}, "shares_of_the_highest_filled_state_percent": {"Br 4p": 66, "Ag 4d": 23, "Mn 3d": 10, "the rest": 1}, "shares_of_the_lowest_empty_state_percent": {"Br 4p": 5, "Mn 3d": 3, "the rest": 92}}, "ground_state": {"method": "r²SCAN+U+rVV10", "program": "our DFT code", "energy_above_hull_meV_per_atom": 34, "magnetic_order": "antiferromagnetic"}, "notes_on_the_results": {"notes": ["The rest of the states lies in shells that aren't named, such as most elements' outer s, or in no orbital, as between the atoms. At the conduction-band bottom it is so large that the named shells are a poor description. Most metals' empty p shells aren't projected on, so their neighbours' counts and shares take in part of that weight."]}, "run_times": {"this_property": ["Our DFT code, r²SCAN+U+rVV10 single point with density of states (26 atoms, 4×4×4 k-mesh, 9×9×9 k-mesh for the density of states, spin-polarised): 3.2 min on 16 vCPUs (Intel Xeon)."]}}